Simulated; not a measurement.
{"formula": "Zr4MnNiAs2", "space_group": "Pm", "property": "magnetic ground state among collinear orders", "method": {"name": "r²SCAN", "program": "dft", "known_error": "On metals of V to Ni other than oxides and halides in our tests, it told rightly whether a magnet has a net moment or is an antiferromagnet in 82 of 96, made strong magnets' net moments 14% too large on average, and gave moments to 13 of 22 that have no magnetic order. Its competing phases and elements may have used any of our builds. Put on one zero, their energies agreed within 0.13 meV per atom in nine of ten, but about one magnetic run in fifty ended in another state."}, "notes": ["The moments are spins alone, and a site's is that within a sphere whose radius is about 0.4 of its atom's shortest bond.", "A label such as Zr1 counts that element's sites, in the structure's order.", "Plain r²SCAN's moments in the antiferromagnetic metals that we tested were about right where the measured ones are large, but 1 to 2 μB too high where those are about 2 μB or less. Plain r²SCAN also gives moments, small or large, to many metals that have no magnetic order."], "caution": "Some of these results are doubtful; see the notes after them.", "values": {"magnetic_order": "antiferromagnetic", "kind_of_order_is_decided_in_this_method": true, "net_moment_μB_per_formula_unit": 0.0, "site_moments_μB": {"Zr1": [0.15, -0.15], "Zr3": [0.19, -0.19], "Zr4": [0.25, -0.25], "Mn": [3.07, -3.07], "Ni": [0.15, -0.15]}, "list_of_orders": [{"order": "the ground state's order (spins opposed in none of the Mn–Mn pairs at 3.75 Å, none at 5.40 Å and all at 7.67 Å)", "energy_meV_per_magnetic_atom": -10.1}, {"order": "spins opposed in none of the Mn–Mn pairs at 3.75 Å, none at 5.40 Å and half at 7.67 Å", "energy_meV_per_magnetic_atom": -7.1}, {"order": "parallel spins", "energy_meV_per_magnetic_atom": 0}, {"order": "spins opposed in none of the Mn–Mn pairs at 3.75 Å, all at 5.40 Å and none at 7.67 Å", "energy_meV_per_magnetic_atom": 65}, {"order": "spins opposed in all of the Mn–Mn pairs at 3.75 Å, none at 5.40 Å and none at 7.67 Å", "energy_meV_per_magnetic_atom": 124}]}, "structure": {"cell": {"a": 5.4, "b": 3.739, "c": 7.675, "beta": 110.25}, "sites": [["Zr", "1a", 0, 0, 0], ["Zr", "1a", 0.4798, 0, 0.477], ["Zr", "1b", 0.0667, 0.5, 0.6345], ["Zr", "1b", 0.5529, 0.5, 0.1341], ["Mn", "1a", 0.409, 0, 0.8539], ["Ni", "1b", 0.1372, 0.5, 0.2703], ["As", "1a", 0.914, 0, 0.3503], ["As", "1b", 0.6443, 0.5, 0.7677]], "relaxed_in": "r²SCAN", "starting_structure": "a calculated one from the Open Quantum Materials Database"}, "ground_state": {"method": "r²SCAN", "program": "dft", "energy_above_hull_meV_per_atom": 66}, "notes_on_the_results": {"notes": ["By their coarse meshes of k-points, the list's energies can be several meV off.", "Spins are parallel out to 7.48 Å, and opposed in all of the Mn–Mn pairs at 7.68 Å and in all at 7.71 Å. The spins form alternating (001) layers, 7.2 Å apart.", "This is the lowest state found from 11 collinear starts. The list's distances and energies, per Mn, are from rougher runs with fewer k-points, on the structure relaxed from parallel spins. With the two compared states relaxed and with the full k-points, this state lies 11.7 meV per Mn below parallel spins. The list leaves out further states, from +68 up."]}}